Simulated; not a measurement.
{"formula": "Ba2AgPuS5", "space_group": "Cmc2_1", "property": "plasma frequency and Fermi velocity", "method": {"name": "r²SCAN+rVV10", "program": "The DFT code and BoltzTraP2 26.3.1", "known_error": "In our tests on 28 metals, its plasma frequencies missed the measured ones by 13% in the median and were mostly too high, most of all in the magnets Fe and FeSn, at 1.7 and 2.6 times the measured."}, "notes": ["BoltzTraP2 interpolated the bands from 605 irreducible k-points. The sums over the Fermi surface are at 300 K, without spin–orbit coupling. The plasma frequency is Drude's, unscreened. All electrons are taken to have one mean free path λ, which isn't calculated. Correlations that make electrons heavier are left out.", "In reality an actinide's 5f bands are much changed by spin–orbit coupling and by correlation, which are left out, so these figures are only a rough guide wherever those bands reach the Fermi level.", "These are the figures of the magnetic order that is given, and can change much with that order.", "The remaining notes are on the crystal's structure and ground state.", "A partly filled 5f shell has several states in r²SCAN, and a calculation can end in one that is up to 0.1 eV per atom above the lowest, with another gap and another ranking of the magnetic orders.", "r²SCAN puts the filled 5f levels of plutonium too high and the empty ones too low, which can close a gap, and then makes its magnetic order unreliable.", "r²SCAN+rVV10 can give a metal moments that are too large, or that the real one lacks, and can choose the wrong order."], "caution": "The crystal's structure or ground state is in some doubt; see the notes after the results.", "structure": {"cell": {"a": 4.151, "b": 17.743, "c": 12.639}, "sites": [["Ag", "4a", 0, 0.049, 0], ["Ba", "4a", 0, 0.3753, 0.1219], ["Ba", "4a", 0, 0.3842, 0.754], ["Pu", "4a", 0, 0.3023, 0.4276], ["S", "4a", 0, 0.0027, 0.6775], ["S", "4a", 0, 0.1549, 0.4364], ["S", "4a", 0, 0.1936, 0.0691], ["S", "4a", 0, 0.2048, 0.7893], ["S", "4a", 0, 0.4534, 0.3962]], "relaxed_in": "r²SCAN+rVV10", "starting_structure": "a calculated one from the Alexandria database"}, "values": {"plasma_frequency_eV": 1.28, "rms_fermi_velocity_1e5_m_per_s": 1.73, "resistivity_times_mean_free_path_1e-16_ohm_m2": 60.0, "lowest_plasma_frequency_eV": 0.37, "highest_plasma_frequency_eV": 1.79, "resistivity_times_mean_free_path_along_best_axis_1e-16_ohm_m2": 31.5, "resistivity_times_mean_free_path_along_worst_axis_1e-16_ohm_m2": 378, "spin_polarisation_of_current_percent": -15}, "ground_state": {"method": "r²SCAN+rVV10", "program": "dft", "energy_above_hull_meV_per_atom": 62, "magnetic_order": "ferromagnetic", "kind_of_order_is_decided_in_this_method": false}, "notes_on_the_results": {"notes": ["The plasma frequency is 1.79 eV along a, 1.27 along c and 0.37 along b, with a root mean square of 1.28.", "The resistivity times λ is 31.5 × 10⁻¹⁶ Ω m² along a, 64.0 along c and 378 along b, with a harmonic mean of 60.0.", "The mean plasma frequency is 0.84 eV for the majority spin and 0.97 eV for the minority spin, which add in squares. In these sums the two spins have 0.41 and 0.13 states per eV and atom, with root-mean-square velocities of 1.30 and 2.64 × 10⁵ m/s. With one relaxation time, the current's spin polarisation is 15%, in favour of the minority spin.", "The remaining notes are on the crystal's structure and ground state.", "The ground state's moments on plutonium are the spins alone, without the orbital moments that spin–orbit coupling brings. The real moments on plutonium, and their order, may be quite different, or they may vanish.", "The magnetic order is undecided, since the states that were compared may fill their orbitals differently."]}, "run_times": {"this_property": ["r²SCAN+rVV10 single point with band energies, 8 runs (18 atoms, 180 k-points, spin-polarised): from 13 min (bands at 273 k-points) to 19 min (bands at 320 k-points) on 16 vCPUs (Intel Xeon), summing to 2.2 h.", "BoltzTraP2, band interpolation and Boltzmann transport, 4 runs (18 atoms, 12 bands): from 3 s (48 irreducible k-points) to 6 s (273 irreducible k-points) on 4 vCPUs, summing to 16 s.", "Together these used 35 vCPU-hours."]}}